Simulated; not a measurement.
{"formula": "HfZr2CoRh2Al3", "space_group": "Amm2", "property": "relaxed structure and formation energy", "method": {"name": "r²SCAN", "program": "dft", "known_error": "On magnetic metals in our tests, it missed measured formation enthalpies by 0.08 eV per atom and volumes by 2% on average. Its competing phases and elements may have used any of our builds. Put on one zero, their energies agreed within 0.13 meV per atom in nine of ten, but about one magnetic run in fifty ended in another state."}, "notes": ["A learned potential took the relaxation's first steps, and DFT finished it. No distortion of lower symmetry was looked for, except any that an order of spins or orbitals brings, so the crystal may be unstable against one.", "The values with spin–orbit coupling rest on a further run, with no atom moved and the spins started along c. All the others leave it out.", "The hull is built from a list of measured and predicted phases of these elements, in the same method. Most of those were relaxed by a learned potential and then loosely by DFT, which in a few left the potential's cell as it was.", "In our tests the cohesive energies of 22 transition metals missed by 0.4 eV per atom on average, and a compound carries its elements' errors in proportion.", "The states at the Fermi level are averaged over about 0.1 eV.", "A label such as Al1 counts that element's sites, in the structure's order.", "Our list of phases has no other structure of this formula, so none was compared.", "r²SCAN puts the magnetic metals Cr, Fe and Co too low in energy beside many of their compounds, so one that has been made can seem unstable, most of all where that element is among its competing phases. In our tests, the formation energies of CoSb, Co₂P, Zr₂Co, HfCo₂, FeGe, FeSi and Cr₃Si lay about 0.1 to 0.2 eV per atom above measured ones, but those of Pt's alloys with Cr or Fe (CrPt₃, FePt, FePt₃ and Fe₃Pt) lay about as far below."], "caution": "Some of these results are doubtful; see the notes after them.", "values": {"formation_energy_eV_per_atom": -0.768, "energy_above_hull_meV_per_atom": 31, "cohesive_energy_eV_per_atom": 5.67, "band_gap_eV": 0.0, "states_at_fermi_level_per_eV_per_atom": 0.51, "unenhanced_sommerfeld_coefficient_mJ_per_K2_per_mol_of_atoms": 1.2, "density_g_per_cm3": 7.89, "volume_Å3_per_atom": 16.53, "magnetic_order": "antiferromagnetic", "kind_of_order_is_decided_in_this_method": true, "net_moment_μB_per_formula_unit": 0.0, "formation_energy_with_spin_orbit_eV_per_atom": -0.769, "band_gap_with_spin_orbit_eV": 0.0, "states_at_fermi_level_with_spin_orbit_per_eV_per_atom": 0.52, "dimensions_of_bonding": 3, "is_polar": true, "nearest_neighbours_Å": {"Co–Al": 2.44, "Rh–Al": 2.7, "Hf–Rh": 2.74, "Zr–Rh": 2.76}, "neighbours": {"Hf": "4 Rh at 2.74 Å, 1 Co at 2.83 Å, 6 Al (4 at 3.01 and 2 at 3.03 Å) and 2 Hf at 3.45 Å", "Zr": "4 Rh (2 at 2.76 and 2 at 2.77 Å), 1 Co at 2.85 Å, 6 Al (2 at 3.01, 2 at 3.02 and 2 at 3.03 Å) and 2 Zr at 3.45 Å", "Co": "6 Al (4 at 2.44 and 2 at 2.46 Å), 1 Hf at 2.83 Å and 2 Zr at 2.85 Å", "Rh": "3 Al (1 at 2.70, 1 at 2.71 and 1 at 2.73 Å), 2 Hf at 2.74 Å and 4 Zr (2 at 2.76 and 2 at 2.77 Å)", "Al1": "2 Co at 2.46 Å, 2 Rh at 2.70 Å, 2 Al at 3.01 Å, 4 Zr at 3.02 Å and 2 Hf at 3.03 Å", "Al2": "2 Co at 2.44 Å (90° apart), 2 Rh at 2.71 and 2.73 Å, 2 Al at 2.99 and 3.01 Å, 4 Zr (2 at 3.01 and 2 at 3.03 Å) and 2 Hf at 3.01 Å"}, "shortest_distances_of_other_pairs_Å": {"Co–Co": 3.45, "Rh–Rh": 3.45, "Hf–Zr": 3.7}, "lowest_mixture_of_other_formulas": [{"formula": "Zr2RhAl3", "space_group": "P6_3/mmc", "share_of_atoms": 0.333, "formation_energy_eV_per_atom": -0.794, "structure_is_from": "Alexandria"}, {"formula": "ZrRhAl", "space_group": "P-62m", "share_of_atoms": 0.333, "formation_energy_eV_per_atom": -0.918, "structure_is_by_analogy": true}, {"formula": "HfCo", "space_group": "Pm-3m", "share_of_atoms": 0.111, "formation_energy_eV_per_atom": -0.412, "structure_is_from": "the Materials Project"}, {"formula": "Co2HfAl", "space_group": "Fm-3m", "share_of_atoms": 0.111, "formation_energy_eV_per_atom": -0.554, "structure_is_from": "the Materials Project"}, {"formula": "Rh2HfAl", "space_group": "I4/mmm", "share_of_atoms": 0.111, "formation_energy_eV_per_atom": -1.094, "structure_is_from": "OQMD"}], "energy_above_that_mixture_meV_per_atom": 31}, "structure": {"cell": {"a": 3.452, "b": 12.181, "c": 7.074}, "sites": [["Hf", "2a", 0, 0, 0], ["Zr", "4d", 0, 0.202, 0.3967], ["Co", "2a", 0, 0, 0.5995], ["Rh", "4e", 0.5, 0.1651, 0.0977], ["Al", "2b", 0.5, 0, 0.352], ["Al", "4e", 0.5, 0.1226, 0.7219]], "relaxed_in": "r²SCAN", "before_relaxation": {"source": "a calculated one from the Open Quantum Materials Database", "space_group": "Amm2", "cell": {"a": 3.468, "b": 12.226, "c": 7.107}, "sites": [["Hf", "2a", 0, 0, 0], ["Zr", "4d", 0, 0.2009, 0.3987], ["Co", "2a", 0, 0, 0.6018], ["Rh", "4e", 0.5, 0.1644, 0.0984], ["Al", "2b", 0.5, 0, 0.3529], ["Al", "4e", 0.5, 0.1235, 0.7234]]}}, "notes_on_the_results": {"notes": ["The formation energy is relative to hcp Hf, ω-Zr (lower in r²SCAN than its usual form), ferromagnetic fcc Co (lower in r²SCAN than its usual form), fcc Rh and fcc Al.", "DFT often gives a metal weak moments that the real one lacks, so this one's may not be real."]}, "run_times": {"relaxation_and_ground_state": ["The learned potential PET-OMat, first guess at the structure, which DFT may not use (9 atoms): 8 s on 4 vCPUs (AMD EPYC).", "r²SCAN single point, 11 runs (9 atoms): from 12 s (336 k-points, light settings) to 29 s (224 k-points, spin-polarised, light settings) on 4 vCPUs (AMD EPYC), summing to 3.2 min.", "r²SCAN single point, 8 runs (spin-polarised): from 16 s (18 atoms, 5×5×5 k-mesh, light settings) to 91 s (36 atoms, 96 k-points, light settings) on 16 vCPUs (AMD EPYC), summing to 4.9 min.", "r²SCAN relaxation, 9 runs: from 13 s (9 atoms, 256 k-points, 5 steps) to 71 s (18 atoms, 300 k-points, spin-polarised, 5 steps) on 16 vCPUs (AMD EPYC), summing to 5.8 min.", "r²SCAN single point with band energies (18 atoms, 300 k-points, bands at 141 k-points, spin-polarised): 89 s on 16 vCPUs (AMD EPYC).", "r²SCAN single point with density of states (18 atoms, 75 k-points, 600-point k-mesh for the density of states, spin-polarised): 41 s on 16 vCPUs (AMD EPYC).", "r²SCAN+SOC single point with density of states (18 atoms, 75 k-points, 600-point k-mesh for the density of states): 61 s on 16 vCPUs (AMD EPYC).", "Together these used 3.9 vCPU-hours."]}}